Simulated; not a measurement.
{"series": "Reduction of Fe(III) with n × chloride, at a net charge of +3 − n, to Fe(II), with no proton", "what_changes": "the number of ligands, n", "about": "These values are gathered from the members' own records, and the series may have further members that aren't given here. A pair of members is compared in the methods that have both. The methods disagree on it if two put it in opposite orders, each by more than any stated margin, and it's otherwise too close to tell if one is within that margin. Signs are counted likewise. A percentage is null where the mean size is within the margin. Agreement between methods doesn't show that they're right.", "quantities": [{"quantity": "standard potential against the hydrogen electrode, in V, with 12 outer waters", "methods_and_checks": ["Single points in def2-TZVPD and SMD water, with any CCSD(T) in a local approximation (DLPNO) and near its basis limit, on B3LYP-D4's structures and vibrations of the lowest forms that a learned potential proposed, at 25 °C. Any CCSD(T) has ωB97M-V's outer waters. All methods share their arrangements, which scatter by about 6 kJ/mol a solute, so small differences between members may be chance. Against 76 potentials that were measured, or follow from measured constants, ωB97M-V's values with 12 outer waters were 0.20 V off on average (34% of their mean size), with a mean error of +0.12. The other methods' average misses were: PBE0-D3(BJ) 0.19, r²SCAN-D4 0.31, CCSD(T) 0.08 (on 12). Between like-charged cases that differ only in the ion or the ligand, the 104 changes were off by 35% of their measured mean size, and 96% of the 83 of 0.2 V or more had the right sign. Within one oxidation state, the 46 changes were off by 14% of their measured mean size, and 100% of the 35 of 0.2 V or more had the right sign. The check of ωB97M-V, whose marks were 0.3 V, 50% and 85%, was passed."], "members": [{"member": "n = 1", "note": "[FeCl(H₂O)₅]²⁺ + e⁻ ⇌ [FeCl(H₂O)₅]⁺.", "ωB97M-V": 0.95, "PBE0-D3(BJ)": 0.8, "r²SCAN-D4": 0.27}, {"member": "n = 2", "note": "[FeCl₂(H₂O)₄]⁺ + e⁻ ⇌ [FeCl₂(H₂O)₄].", "ωB97M-V": 1.14, "PBE0-D3(BJ)": 0.98, "r²SCAN-D4": 0.41}, {"member": "n = 3", "note": "[FeCl₃(H₂O)₃] + e⁻ ⇌ [FeCl₃(H₂O)₃]⁻.", "ωB97M-V": 0.9, "PBE0-D3(BJ)": 0.74, "r²SCAN-D4": 0.17}, {"member": "n = 4", "note": "[FeCl₄]⁻ + e⁻ ⇌ [FeCl₄]²⁻.", "ωB97M-V": 0.95, "PBE0-D3(BJ)": 0.77, "r²SCAN-D4": 0.14}], "agreement": {"margin": 0.05, "all methods": {"on_each_member's_sign": {"agree": 4, "disagree": 0}, "on_each_pair's_order": {"agree": 3, "disagree": 0, "too_close_to_tell": 3}}, "PBE0-D3(BJ) against ωB97M-V": {"on_each_member's_sign": {"agree": 4, "disagree": 0}, "on_each_pair's_order": {"agree": 3, "disagree": 0, "too_close_to_tell": 3}, "mean_difference": -0.162, "mean_absolute_difference_as_percent_of_the_mean_size": 16.5, "mean_absolute_difference_in_changes_between_members_as_percent_of_their_mean_size": 12.5}, "r²SCAN-D4 against ωB97M-V": {"on_each_member's_sign": {"agree": 4, "disagree": 0}, "on_each_pair's_order": {"agree": 3, "disagree": 0, "too_close_to_tell": 3}, "mean_difference": -0.737, "mean_absolute_difference_as_percent_of_the_mean_size": 74.9, "mean_absolute_difference_in_changes_between_members_as_percent_of_their_mean_size": 54.2}}}, {"quantity": "standard potential against the hydrogen electrode, in V, with no outer waters", "methods_and_checks": ["Single points in def2-TZVPD and SMD water, with any CCSD(T) in a local approximation (DLPNO) and near its basis limit, on B3LYP-D4's structures and vibrations of the lowest forms that a learned potential proposed, at 25 °C. Each species' form was chosen by ωB97M-V, allowing for outer waters, and so needn't be its lowest without them, or in another method. Against 76 potentials that were measured, or follow from measured constants, ωB97M-V's values with no outer waters were 0.47 V off on average (83% of their mean size), with a mean error of +0.43. The other methods' average misses were: PBE0-D3(BJ) 0.36, r²SCAN-D4 0.27, LC-ωPBE-D3(BJ) 0.44, CCSD(T) 0.29 (on 12). Between like-charged cases that differ only in the ion or the ligand, the 104 changes were off by 29% of their measured mean size, and 99% of the 83 of 0.2 V or more had the right sign. Within one oxidation state, the 46 changes were off by 18% of their measured mean size, and 100% of the 35 of 0.2 V or more had the right sign. The check of ωB97M-V, whose marks were 0.3 V, 50% and 85%, was missed."], "members": [{"member": "n = 1", "note": "[FeCl(H₂O)₅]²⁺ + e⁻ ⇌ [FeCl(H₂O)₅]⁺.", "ωB97M-V": 1.57, "PBE0-D3(BJ)": 1.23, "r²SCAN-D4": 0.72, "LC-ωPBE-D3(BJ)": 1.53}, {"member": "n = 2", "note": "[FeCl₂(H₂O)₄]⁺ + e⁻ ⇌ [FeCl₂(H₂O)₄].", "ωB97M-V": 1.22, "PBE0-D3(BJ)": 0.83, "r²SCAN-D4": 0.3, "LC-ωPBE-D3(BJ)": 1.15}, {"member": "n = 3", "note": "[FeCl₃(H₂O)₃] + e⁻ ⇌ [FeCl₃(H₂O)₂]⁻ + H₂O.", "ωB97M-V": 1.05, "PBE0-D3(BJ)": 0.7, "r²SCAN-D4": 0.13, "LC-ωPBE-D3(BJ)": 1.04}, {"member": "n = 4", "note": "[FeCl₄]⁻ + e⁻ ⇌ [FeCl₄]²⁻.", "ωB97M-V": 0.7, "PBE0-D3(BJ)": 0.27, "r²SCAN-D4": -0.29, "LC-ωPBE-D3(BJ)": 0.61}], "agreement": {"margin": 0.05, "all methods": {"on_each_member's_sign": {"agree": 3, "disagree": 1}, "on_each_pair's_order": {"agree": 6, "disagree": 0}}, "PBE0-D3(BJ) against ωB97M-V": {"on_each_member's_sign": {"agree": 4, "disagree": 0}, "on_each_pair's_order": {"agree": 6, "disagree": 0}, "mean_difference": -0.378, "mean_absolute_difference_as_percent_of_the_mean_size": 33.3, "mean_absolute_difference_in_changes_between_members_as_percent_of_their_mean_size": 11.2}, "r²SCAN-D4 against ωB97M-V": {"on_each_member's_sign": {"agree": 3, "disagree": 1}, "on_each_pair's_order": {"agree": 6, "disagree": 0}, "mean_difference": -0.92, "mean_absolute_difference_as_percent_of_the_mean_size": 81.1, "mean_absolute_difference_in_changes_between_members_as_percent_of_their_mean_size": 15.1}, "LC-ωPBE-D3(BJ) against ωB97M-V": {"on_each_member's_sign": {"agree": 4, "disagree": 0}, "on_each_pair's_order": {"agree": 6, "disagree": 0}, "mean_difference": -0.0525, "mean_absolute_difference_as_percent_of_the_mean_size": 4.6, "mean_absolute_difference_in_changes_between_members_as_percent_of_their_mean_size": 9.7}}}]}